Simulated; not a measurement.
{"film": "RuSi", "face": "CsCl-type RuSi(110)", "precursor": "RuCl4", "co_reactants": ["SiH3Cl"], "about": "A calculated cycle of thermal atomic layer deposition (ALD), in growth on one face of the film itself, so it says nothing of nucleation on another material. Its values are calculated, and use a measurement only where they say so. The precursor and the process may never have been tried, and volatility wasn't calculated. * marks an adsorbed species, (g) a gas and (s) a solid. Formulas show which atoms are joined, and no multiple bonds.", "caveat": "In rev-vdW-DF2's tests of this slab with Cl, CO and an adatom, a finer k-mesh than the energies' moved an energy of adsorption by up to 0.03 eV (1.5%), a wider cell (where the site was the same) by 0.02 eV (1.1%), and more held layers by 0.04 eV (2.2%), where the percentages are of those energies' mean size. The film is taken to be this form of the crystal, though it may grow in another, or be amorphous.", "series": ["Thermal ALD on CsCl-type RuSi(110) with SiH3Cl, in which the metal's precursor changes", "Thermal ALD on CsCl-type RuSi(110) from RuCl4, in which the co-reactant changes", "Thermal ALD from RuCl4 and SiH3Cl, in which the film or its face changes"], "conditions": "RuCl4 at 10 Pa for 2 s, then SiH3Cl at 100 Pa for 10 s, each followed by 5 s in vacuum. Single RuCl4 units are in equilibrium with larger molecules, which are taken to land as such units with no barrier.", "method": {"slab": "The slab was cut from the crystal at rev-vdW-DF2's lattice (a = 2.931 Å), and is 6.3 Å thick, with its lowest 50% of atoms held and Ru and Si outermost. In rev-vdW-DF2 it had the lowest surface energy of 8 endings of 5 low-index faces that aren't polar, each in its smallest cell, at chemical potentials midway between those of the film's equilibria with its two neighbouring solids.", "dft": "Plane-wave PAW DFT in our DFT code. Each adsorbed fragment and each step was calculated alone on a slab about 11 to 14 Å wide. Learned potentials proposed poses and paths, and rev-vdW-DF2 gave the structures and the adsorbates' harmonic vibrations. r²SCAN+rVV10, optB88-vdW and RPBE are single points on those. optB88-vdW is close kin to rev-vdW-DF2, so their agreement shows little. RPBE has no dispersion, and can leave a molecule unbound on those structures, which acts as a false barrier to its landing, so its kinetics means little for bulky precursors.", "network": "The steps were listed by rule: the loss of each ligand, the scissions of small fragments, chosen transfers of H and of ligands, and the ways to volatile products. A step outside that list may be faster. A metal complex or silane that any of our cycles doses is taken only in the pose in which it lands, even where a step makes it on the face. Some have a form that is lower by 0.2 to about 2 eV, so such a step can be far too slow.", "rates": "Harmonic transition-state theory, on the adsorbates' own modes less a saddle's lowest, with those under 50 cm⁻¹ raised to that, and ideal gases with their full entropy. There's no tunnelling, and equivalent paths count once. Diffusion and a molecule's landing in its adsorbed state are assumed to have no barrier. An atom joins or leaves a solid, with no barrier, as a bare adatom. On a flat face a lone one usually lies well above the solid, so the last ligand may leave more easily at a real step or island. A metal atom can also do so with one of the face's O, as at a kink, and in a further run with one halogen. Either can give etching, which may or may not be real. Where DFT's layers of a compound film's own elements, or of Al or Zn, gather into islands, atoms also pass straight between those and the solids, which can speed etching as well as growth, though a step's values are a lone adatom's. Other atoms first have to leave theirs.", "simulation": "Our own mean-field rate equations, with 15 sites a nm² and nothing fitted to measurements, ran from the clean face for up to 100 cycles. Residues can go on building up for thousands, so even a growth that isn't marked as still changing may later fall, or stop. By-products never return, one with a metal, Si or B but no C or H leaves no faster than its vapour pressure in that functional allows (where it isn't also a reactant, and the calculated solids and 100 Pa of O2 can make it up; RPBE's is often many powers of ten above the others', and can give false etching), and the face keeps its structure. In a cycle, residues stay on top and block the face, and a solid that their chemical potentials favour is only noted. The precursor was also run by itself, on the steps that all its cycles on this face share, and once more with its metal's carbides, nitrides, oxides and phosphides free to grow and one atomic layer of the film within reach. Any carbon of its own can also become graphite, with no barrier, in a third such run, and in no other. In those three its own O, and its N except on a nitride, are crowded as its other fragments are. No other solid has a surface of its own, so the model can miss the growth of an oxide that ends a real window. The cycles ended sooner only where they repeated exactly, or were very slow to integrate. Any others are marked as still changing if their deposit varied by over 5% plus 0.005 atoms a nm² in the last 30, unless they swing. A swing's mean can depend on the time steps. The metal and each calculated compound of the film's two elements can grow, with no barrier to nucleation or to mixing, though a bare metal atom reaches a compound only through its pure solid, and one atomic layer of the earlier film can react in each cycle, or in the whole of a reactant's run by itself. Many windows rest on that depth. Si or B that nothing takes up stays adsorbed, so its dose limits itself by assumption. Bare foreign adatoms that are under 1e-20 a site name no solid, unless the face also holds islands of them, or bare carbon chains. A gas whose solids weren't calculated is assumed to have another halide's vapour pressure: RuCl3 takes RuI3's. In rev-vdW-DF2 at 300 °C, 37 pairs of one metal's like chlorides, bromides and iodides, of which at least one was under 100 Pa, differed by a mean 0.8 powers of ten (6% of the free energy of vaporisation), and Mo's and Rh's fluorides by up to 4.", "crowding": "A fragment's binding weakens as in DFT's layers of it, or of one with the same two or more atoms other than H, and steeply beyond the densest, which a small cell can make too sharp for a large ligand. Any other, and NH3, is raised by the layer's spreading pressure times its van der Waals footprint, and if it's volatile by at most its binding. Any attraction in DFT's layers is left out, unless single atoms gather into islands. A gas with a calculated vapour pressure counts as volatile above 1e-4 Pa, a sharp switch that can itself start or stop the growth. Only this cycle's own layers lend their curves, so another cycle on this face may crowd the same fragment differently. A molecule that may lie on top of the layer takes almost no room, so one that evaporates slowly can pile up past a layer. A metal complex's saddle is raised as its reactants are, and any other by the mean of its two sides. There are no hydrogen bonds between unlike species, so NH3 and H2O are hindered too much. In 5678 of our rev-vdW-DF2 calculations of a fragment or a saddle in a layer of another, made after this rule was chosen, the mean rise was 0.52 eV, and 0.80 eV by this rule, whose mean error was 0.50 eV (77% of the rises' mean size). 40% of those layers were of O, CO, Cl or F, and 75% on pure metals. A full layer can jam, since a step's products need their whole size in it, which can give a false lack of growth. Growth can be very sensitive to those sizes: making one residue 7% smaller cut one cycle's a hundredfold, and giving fragments that differ only in H their own sizes, in place of one, moved some onsets by over 200 K, in several functionals alike. The model also assumes that H crowds only H, that bare metal atoms crowd only each other, that a co-reactant's own O, N, halogen, Si, B, Al or Zn species crowd only each other (but for O beside a halide or oxide precursor), and that all the rest crowd each other. In DFT's layers those groups do crowd each other. The assumption stands in for a real layer's defects and for reactions on top of it, so the groups' amounts can add up to more than a real face holds. One further run has a single group."}, "checks_against_measurements": ["This model missed our pass mark against published processes (70% of each outcome right, and temperatures within 50 K, better than guessing their median and 75% in order). So did an earlier version, whose cases guided its changes. It ran at its own doses, on flat faces, and is fitted to no case, but wasn't built blind to any. Growth counted, self-limited or not, at any temperature that the paper tried, unless one foreign solid stayed favoured. The figures are rev-vdW-DF2's. Its new cases are too few for a pass. Of 6 processes that grew the metal, it grew it in 3, but all of those are just old cases with one more dose. In 6 that grew an oxide or a nitride, it grew no metal, but nothing else either. For 7 precursors, its temperatures of decomposition were a mean 219 K from the published ones (42% of the absolute temperature; +162 K with its sign), or 120 K (23%; +40 K) if their carbon can become graphite, against 85 K for guessing their median. Many of the published ones are only upper bounds, and one is disputed. On the old cases, which are no test of the changes, it grew the metal in 19 of the 24 that did (RPBE in 4, and rev-vdW-DF2 in 2 if every adsorbate crowds every other), and wrongly in 3 of the 11 that didn't. It was off by 78 K (16%; +58 K) in 18 lowest reported temperatures of growth, against 47 K for guessing, and by 267 K (50%; +255 K) in 8 of decomposition, or 126 K (24%; +37 K) with graphite, against 86 K. Temperatures outside 50 to 650 °C count as those ends, and without graphite 9 of the 15 precursors didn't decompose below 650 °C. Most of the processes that grew the metal burn the ligands of Ru, Rh or Ir, and none confirms the model's growth from a chloride, or of a silicide or an aluminide.", "Against the tabulated enthalpies of 26 whole reactions of 12 precursors (halides, carbonyls and RuO₄), for each molecule of precursor, the mean absolute error was 1.57 eV (47% of the mean size) in rev-vdW-DF2, 1.59 (47%) in r²SCAN+rVV10, 1.94 (57%) in optB88-vdW and 1.76 (52%) in RPBE. Every one was too far uphill in every method, so the methods' spread doesn't show this error. VASP repeated three of them in all but RPBE, and was a further 0.05 to 0.36 eV uphill (2% to 13% of the error). In rev-vdW-DF2, 93 differences between them of over 0.3 eV (5.1 on average) were 15% off, and 95% had the right sign. So rev-vdW-DF2 missed our pass mark (0.5 eV and 15%). For 3 that burn two precursors' ligands, the mean absolute error was 5.53 eV (8.9% of the mean size) in rev-vdW-DF2, 4.46 (7.1%) in r²SCAN+rVV10, 5.67 (9.1%) in optB88-vdW and 4.88 (7.8%) in RPBE. So rev-vdW-DF2 missed our pass mark (the same).", "Against 15 barriers of small molecules on Ru, Rh, Ir and NiAl, derived from measurements (three are those of functionals that match molecular beams, one of them RPBE), the mean absolute error was 0.41 eV (46% of the mean size) in rev-vdW-DF2, 0.50 (55%) in r²SCAN+rVV10, 0.35 (39%) in optB88-vdW and 0.16 (18%) in RPBE. On average rev-vdW-DF2 put the 7 from the gas 0.56 eV (77%) too low, the 5 splittings on the surface 0.29 eV (31%) too low and the 3 recombinations 0.28 eV (22%) too high. In rev-vdW-DF2, 29 differences between them of over 0.2 eV (0.87 on average) were 58% off, and 86% had the right sign. So rev-vdW-DF2 missed our pass mark (0.2 eV and 25%, with differences under 50% off and 85% right in sign). RPBE met it. Trends between faces are barely tested. No measured case had a halogen, a precursor or a large ligand, or was on Mo or a silicide.", "Against 9 binding energies of H, O and small molecules on Ru, Rh and Ir, derived from measurements, the mean absolute error was 0.33 eV (29% of the mean size) in rev-vdW-DF2, 0.49 (43%) in r²SCAN+rVV10, 0.33 (29%) in optB88-vdW and 0.29 (25%) in RPBE. In rev-vdW-DF2, all of them were too strong. RPBE's error is mostly that of NH₃ and two alkanes, which it binds too weakly or not at all. In rev-vdW-DF2, 7 differences between them of over 0.2 eV (0.61 on average) were 25% off, and 100% had the right sign. So rev-vdW-DF2 missed our pass mark (0.2 eV and 25%, with differences under 50% off and 85% right in sign). Trends between faces are barely tested. No measured case had a halogen, a precursor or a large ligand, or was on Mo or a compound."], "this_network": {"fragments": 25, "steps": {"with a saddle": 30, "with an estimated top": 2, "dropped, since a fragment of theirs falls apart by itself": 1}, "layers": 7}, "how_steps_are_given": "Each functional's list is the reaction energy and the barrier (electronic, in eV), and log10 of the rate constant per second at 200, 300 and 400 °C. All are for the bare face, and count from reactants that lie apart, so crowding changes them. A rate is the constant times each reactant's coverage, and a landing's is for one site at its dose's pressure. The bonds and the prefactor are rev-vdW-DF2's, and the prefactor goes with the electronic barrier at 300 °C. The lists of fastest steps rank only scissions, chosen transfers and desorption, and not additions or most other reverse steps, which may be faster.", "cycle": {"simulation": "rev-vdW-DF2's at 200 °C", "outcome": "self-limited growth, off the film's composition", "its last cycle's balance for each Ru atom, to two figures, without traces but with side reactions, which an endless supply of gas can make huge": "0.93 RuCl4(g) + 6.2 SiH3Cl(g) → 0.5 Ru2Si3(s) + 0.11 SiCl4(g) + 0.52 SiHCl3(g) + 1.5 SiH2Cl2(g) + 2.6 SiCl2(g) + 7.6 H2(g)", "route": "One closed route along that cycle's net flows, for one unit of Ru2Si3. Others run beside it, so its net reaction needn't be the balance.", "net": {"reaction": "2 RuCl4(g) + 14 SiH3Cl(g) → Ru2Si3(s) + 11 SiCl2(g) + 21 H2(g)", "electronic energy, and free energy at 200, 300 and 400 °C with each gas at 1 bar, in eV": {"rev-vdW-DF2": [0.96, -9.42, -11.33, -13.27], "r²SCAN+rVV10": [4.61, -5.76, -7.68, -9.61], "optB88-vdW": [1.86, -8.51, -10.43, -12.36], "RPBE": [2.21, -8.17, -10.08, -12.02]}, "agreement": "The functionals agree on the sign at 300 °C, where they differ by up to 3.65 eV, or 37% of its mean size.", "by_other_methods": {"about": "Enthalpy at 298 K, partly from measurement. The gases and the solid's free atoms are in each method, in Gaussians, with rev-vdW-DF2's vibrations. The atoms condense by their elements' measured enthalpies of sublimation (CRC Handbook, 2000), and a compound forms from its elements in rev-vdW-DF2. It has no spin–orbit coupling, whose lowering of a heavy atom would put deposition further downhill. No rate or simulation uses it. Against the tabulated enthalpies of 12 reductions of gaseous halides and oxides by H₂, the mean absolute error was 0.46 eV (20% of the mean size) in ωB97M-V, 0.55 (23%) in ωB97M(2) and 0.35 (15%) in CCSD(T). So ωB97M-V missed our pass mark (0.5 eV and 15%). On the 26 reactions by which the slabs' methods were checked, the mean absolute error was 0.72 eV (21% of the mean size) in ωB97M-V, 0.85 (25%) in ωB97M(2) and 0.32 (9.4%) in CCSD(T). On the 3 that burn ligands, the mean absolute error was 1.68 eV (2.7% of the mean size) in ωB97M-V, 1.68 (2.7%) in ωB97M(2) and 0.32 (2.1%) in CCSD(T) (on the 1 that gave a value). No scored case had Rh or Ir.", "enthalpy_at_25_°C_eV": {"CCSD(T)": 0.45, "ωB97M-V": -0.39, "ωB97M(2)": 1.24}}}, "doses": [{"dose": "RuCl4", "sum": "2 RuCl4(g) + 6 Si* → 2 RuSi(s) + 4 SiCl2(g)", "steps": [{"step": "RuCl4(g) → RuCl4*", "times": "2", "rev-vdW-DF2": [-4.35, 0.0, 3.7, 3.7, 3.6], "r²SCAN+rVV10": [-4.6, 0.0, 3.3, 3.7, 3.6], "optB88-vdW": [-4.27, 0.0, 3.7, 3.7, 3.6], "RPBE": [-2.34, 0.0, 3.7, 3.7, 3.6]}, {"step": "RuCl4* → RuCl3* + Cl*", "times": "2", "note": "In DFT further bonds parted beyond its top.", "rev-vdW-DF2": [0.02, 0.36, 9.5, 10.1, 10.6], "r²SCAN+rVV10": [0.07, 0.35, 9.6, 10.3, 10.7], "optB88-vdW": [0.02, 0.39, 9.2, 9.9, 10.4], "RPBE": [-0.29, 9.8, 10.4, 10.8], "bonds_at_the_saddle": "Ru–Cl 2.83 Å", "log10_prefactor": 13.3}, {"step": "RuCl3* → RuCl2* + Cl*", "times": "2", "rev-vdW-DF2": [-0.17, 0.35, 9.5, 10.2, 10.6], "r²SCAN+rVV10": [-0.21, 0.35, 9.4, 10.1, 10.6], "optB88-vdW": [-0.13, 0.35, 9.5, 10.1, 10.6], "RPBE": [-0.06, 0.51, 7.8, 8.7, 9.4], "bonds_at_the_saddle": "Ru–Cl 3.47 Å", "log10_prefactor": 13.2}, {"step": "RuCl2* → RuCl* + Cl*", "times": "2", "rev-vdW-DF2": [0.56, 3.4, 5.1, 6.3], "r²SCAN+rVV10": [0.65, 0.88, 3.9, 5.5, 6.7], "optB88-vdW": [0.55, 0.89, 3.7, 5.4, 6.6], "RPBE": [0.38, 0.87, 4.0, 5.6, 6.7], "bonds_at_the_saddle": "Ru–Cl 3.66 Å", "log10_prefactor": 13.2}, {"step": "RuCl* → Ru* + Cl*", "times": "2", "rev-vdW-DF2": [0.81, 0.86, 3.4, 5.0, 6.1], "r²SCAN+rVV10": [0.69, 0.73, 4.7, 6.1, 7.0], "optB88-vdW": [0.83, 0.86, 3.4, 5.0, 6.1], "RPBE": [0.95, 0.96, 2.3, 4.1, 5.4], "bonds_at_the_saddle": "Ru–Cl 4.24 Å", "log10_prefactor": 12.5}, {"step": "Ru* → Ru(s)", "times": "2", "reaction_energy_eV": {"rev-vdW-DF2": -1.86, "r²SCAN+rVV10": -1.65, "optB88-vdW": -1.77, "RPBE": -1.63}}, {"step": "2/3 Ru(s) + Si* → 1/3 Ru2Si3(s)", "times": "3", "reaction_energy_eV": {"rev-vdW-DF2": -1.12, "r²SCAN+rVV10": -1.31, "optB88-vdW": -1.09, "RPBE": -1.26}}, {"step": "Ru2Si3(s) → 2 RuSi(s) + Si*", "reaction_energy_eV": {"rev-vdW-DF2": 0.74, "r²SCAN+rVV10": 0.75, "optB88-vdW": 0.87, "RPBE": 0.83}}, {"step": "Cl* + Si* → SiCl*", "times": "4", "rev-vdW-DF2": [-0.71, 0.11, 11.0, 11.2, 11.4], "r²SCAN+rVV10": [-0.86, 0.13, 10.8, 11.1, 11.2], "optB88-vdW": [-0.72, 0.08, 11.3, 11.5, 11.6], "RPBE": [-1.0, 0.05, 11.7, 11.8, 11.8], "bonds_at_the_saddle": "Si–Cl 2.49 Å", "log10_prefactor": 12.2}, {"step": "SiCl* + Cl* → SiCl2*", "times": "4", "rev-vdW-DF2": [-0.42, 0.13, 10.8, 11.0, 11.2], "r²SCAN+rVV10": [-0.42, 0.17, 10.4, 10.7, 10.9], "optB88-vdW": [-0.49, 0.09, 11.2, 11.4, 11.5], "RPBE": [-0.52, 0.13, 10.8, 11.0, 11.2], "bonds_at_the_saddle": "Si–Cl 2.58 Å", "log10_prefactor": 12.2}, {"step": "SiCl2* → SiCl2(g)", "times": "4", "rev-vdW-DF2": [2.54, 2.54, -9.3, -4.8, -1.6], "r²SCAN+rVV10": [2.88, 2.88, -12.9, -7.7, -4.1], "optB88-vdW": [2.48, 2.48, -8.6, -4.2, -1.1], "RPBE": [1.82, 1.82, -1.5, 1.6, 3.8], "log10_prefactor": 17.6}]}, {"dose": "SiH3Cl", "sum": "2 RuSi(s) + 14 SiH3Cl(g) → Ru2Si3(s) + 7 SiCl2(g) + 21 H2(g) + 6 Si*", "steps": [{"step": "SiH3Cl(g) → SiH3Cl*", "times": "14", "rev-vdW-DF2": [-1.68, 0.0, 5.0, 5.0, 4.9], "r²SCAN+rVV10": [-1.9, 0.0, 5.0, 5.0, 4.9], "optB88-vdW": [-1.5, 0.0, 5.0, 5.0, 4.9], "RPBE": [0.0, 5.0, 5.0, 4.9]}, {"step": "SiH3Cl* → SiH2Cl* + H*, with no saddle by assumption", "times": "14", "note": "Many starts of SiH3Cl* fell apart as they relaxed on the learned potential PET-MAD, so the simulation lets it split and rejoin with no saddle, beside any path that has one. DFT didn't test that.", "reaction_energy_eV": {"rev-vdW-DF2": -0.01, "r²SCAN+rVV10": 0.03, "optB88-vdW": -0.04, "RPBE": 0.01}}, {"step": "SiH2Cl* → SiHCl* + H*", "times": "14", "rev-vdW-DF2": [0.22, 0.52, 8.7, 9.6, 10.2], "r²SCAN+rVV10": [0.29, 0.63, 7.5, 8.6, 9.4], "optB88-vdW": [0.22, 0.55, 8.4, 9.3, 10.0], "RPBE": [0.25, 0.58, 8.0, 9.1, 9.8], "bonds_at_the_saddle": "Si–H 3.51 Å", "log10_prefactor": 14.2}, {"step": "SiHCl* → SiCl* + H*", "times": "14", "rev-vdW-DF2": [0.0, 10.5, 11.0, 11.3], "r²SCAN+rVV10": [-0.04, 10.4, 10.9, 11.3], "optB88-vdW": [0.09, 0.44, 9.3, 10.0, 10.5], "RPBE": [0.02, 0.37, 10.0, 10.6, 11.0], "bonds_at_the_saddle": "Si–H 3.38 Å", "log10_prefactor": 13.9}, {"step": "SiCl* → Cl* + Si*", "times": "7", "rev-vdW-DF2": [0.71, 0.82, 3.9, 5.4, 6.5], "r²SCAN+rVV10": [0.86, 0.99, 2.1, 4.0, 5.2], "optB88-vdW": [0.72, 0.79, 4.2, 5.7, 6.7], "RPBE": [1.0, 1.05, 1.4, 3.4, 4.7], "bonds_at_the_saddle": "Si–Cl 2.49 Å", "log10_prefactor": 12.6}, {"step": "SiCl* + Cl* → SiCl2*", "times": "7", "values": "as above"}, {"step": "SiCl2* → SiCl2(g)", "times": "7", "values": "as above"}, {"step": "2 RuSi(s) + Si* → Ru2Si3(s)", "reaction_energy_eV": {"rev-vdW-DF2": -0.74, "r²SCAN+rVV10": -0.75, "optB88-vdW": -0.87, "RPBE": -0.83}}, {"step": "2 H* → H2*", "times": "21", "rev-vdW-DF2": [0.1, 0.2, 10.9, 11.2, 11.5], "r²SCAN+rVV10": [0.07, 0.17, 11.2, 11.5, 11.7], "optB88-vdW": [0.12, 0.24, 10.4, 10.8, 11.2], "RPBE": [0.05, 0.16, 11.3, 11.6, 11.8], "bonds_at_the_saddle": "H–H 1.32 Å", "log10_prefactor": 12.9}, {"step": "H2* → H2(g)", "times": "21", "rev-vdW-DF2": [0.35, 0.35, 11.5, 12.1, 12.4], "r²SCAN+rVV10": [0.48, 0.48, 10.1, 10.9, 11.4], "optB88-vdW": [0.26, 0.26, 12.5, 12.8, 13.1], "RPBE": [0.13, 0.13, 13.0, 13.1, 13.1], "log10_prefactor": 15.1}]}]}, "competing_reactions": {"fastest_steps_of_each_reactant_and_ligand": {"RuCl4*": [{"step": "RuCl4* → RuCl3* + Cl*", "values": "as above"}, {"step": "RuCl4* + Si* → RuCl3* + SiCl*", "rev-vdW-DF2": [-0.69, 0.48, 7.5, 8.3, 9.0], "r²SCAN+rVV10": [-0.79, 0.46, 7.7, 8.5, 9.1], "optB88-vdW": [-0.7, 0.45, 7.8, 8.7, 9.2], "RPBE": [-1.29, 0.43, 8.0, 8.8, 9.4], "bonds_at_the_saddle": "Ru–Cl 2.41 Å, Cl–Si 2.29 Å", "log10_prefactor": 12.6}, {"step": "RuCl4* + SiH3* → RuCl3* + SiH3Cl*", "note": "Its top is the highest of several saddles.", "rev-vdW-DF2": [-0.32, 0.59, 6.7, 7.8, 8.6], "r²SCAN+rVV10": [-0.36, 0.5, 7.8, 8.6, 9.3], "optB88-vdW": [-0.28, 0.61, 6.6, 7.7, 8.4], "RPBE": [-0.77, 0.4, 8.8, 9.5, 10.0], "bonds_at_the_saddle": "Ru–Cl 3.33 Å, Cl–Si 2.11 Å", "log10_prefactor": 13.0}, {"step": "RuCl4* → RuCl4(g)", "rev-vdW-DF2": [4.35, 4.35, -27.2, -19.4, -13.9], "r²SCAN+rVV10": [4.6, 4.6, -29.9, -21.6, -15.8], "optB88-vdW": [4.27, 4.27, -26.4, -18.6, -13.2], "RPBE": [2.34, 2.34, -5.8, -1.7, 1.2], "log10_prefactor": 18.9}], "SiH3Cl*": [{"step": "SiH3Cl* → SiH2Cl* + H*, with no saddle by assumption", "values": "as above"}, {"step": "SiH3Cl* → SiH2Cl* + H*", "rev-vdW-DF2": [-0.01, 10.4, 10.9, 11.3], "r²SCAN+rVV10": [0.03, 0.42, 9.4, 10.1, 10.7], "optB88-vdW": [-0.04, 10.4, 10.9, 11.3], "RPBE": [0.01, 0.38, 9.9, 10.5, 11.0], "bonds_at_the_saddle": "Si–H 3.26 Å", "log10_prefactor": 13.9}, {"step": "SiH3Cl* → SiH3* + Cl*", "rev-vdW-DF2": [0.34, 0.8, 4.7, 6.1, 7.1], "r²SCAN+rVV10": [0.43, 0.87, 3.9, 5.5, 6.6], "optB88-vdW": [0.29, 0.83, 4.3, 5.8, 6.9], "RPBE": [0.48, 1.01, 2.4, 4.2, 5.5], "bonds_at_the_saddle": "Si–Cl 2.86 Å", "log10_prefactor": 13.1}, {"step": "SiH3Cl* → SiH3Cl(g)", "rev-vdW-DF2": [1.68, 1.68, -1.1, 1.9, 4.0], "r²SCAN+rVV10": [1.9, 1.9, -3.4, 0.0, 2.4], "optB88-vdW": [1.5, 1.5, 0.9, 3.6, 5.4], "RPBE": [6.9, 8.5, 9.7], "log10_prefactor": 16.7}]}, "the_precursor_alone": {"about": "One dose and purge of the precursor on the clean face at 400 °C, in rev-vdW-DF2's simulation.", "gases_given_off_less_taken_up_per_nm2": {"Cl2(g)": 44, "RuCl4(g)": -32, "SiCl4(g)": 7.5, "RuCl3(g)": 0.031}, "left_on_each_nm2": {"Cl*": 8.2}, "doubt": "For its gases to leave at 400 °C, the model's crowding has to weaken their binding: Cl2's by at least 1.1 eV. On a real face they may stay, or react in another way.", "one_of_its_routes": "RuCl4(g) → Ru(s) + 2 Cl2(g)", "steps": [{"step": "RuCl4(g) → RuCl4*", "values": "as above"}, {"step": "RuCl4* → RuCl3* + Cl*", "values": "as above"}, {"step": "RuCl3* → RuCl2* + Cl*", "values": "as above"}, {"step": "RuCl2* → RuCl* + Cl*", "values": "as above"}, {"step": "RuCl* → Ru* + Cl*", "values": "as above"}, {"step": "2 Cl* → Cl2(g)", "times": "2", "note": "No minimum was found for Cl2*, whose pieces stand for it.", "rev-vdW-DF2": [3.25, 3.25, -19.3, -13.4, -9.3], "r²SCAN+rVV10": [3.52, 3.52, -22.2, -15.8, -11.3], "optB88-vdW": [3.24, 3.24, -19.2, -13.3, -9.2], "RPBE": [2.45, 2.45, -10.7, -6.3, -3.2], "log10_prefactor": 15.2}, {"step": "Ru* → Ru(s)", "values": "as above"}]}, "by_thermodynamics": {"about": "Each reactant's most favourable overall reaction by itself or with the film, whatever its rate, among the calculated solids and this network's gases, by rev-vdW-DF2's free energy at 300 °C.", "RuCl4": {"reaction": "RuSi(s) + RuCl4(g) → 2 Ru(s) + SiCl4(g)", "electronic energy, and free energy at 200, 300 and 400 °C with each gas at 1 bar, in eV": {"rev-vdW-DF2": [-3.69, -3.5, -3.47, -3.43], "r²SCAN+rVV10": [-3.68, -3.49, -3.46, -3.42], "optB88-vdW": [-3.74, -3.56, -3.53, -3.49], "RPBE": [-3.27, -3.08, -3.05, -3.01]}, "agreement": "The functionals agree on the sign at 300 °C, where they differ by up to 0.48 eV, or 14% of its mean size."}, "SiH3Cl": {"reaction": "3/2 RuSi(s) + SiH3Cl(g) → 3/4 Ru2Si3(s) + 1/4 SiCl4(g) + 3/2 H2(g)", "electronic energy, and free energy at 200, 300 and 400 °C with each gas at 1 bar, in eV": {"rev-vdW-DF2": [-0.65, -0.96, -1.01, -1.07], "r²SCAN+rVV10": [-0.55, -0.85, -0.91, -0.97], "optB88-vdW": [-0.64, -0.95, -1.0, -1.06], "RPBE": [-0.43, -0.73, -0.79, -0.85]}, "agreement": "The functionals agree on the sign at 300 °C, where they differ by up to 0.22 eV, or 24% of its mean size."}}, "decomposition_in_the_gas": {"method": "Single points in Gaussian bases in our DFT code, on PBE0-D3(BJ) structures, for the single steps that a search with the learned potential OrbMol-v2 found likeliest. Saddles have transition-state theory's rates, and bonds that break without one a ceiling, from rejoining at every collision. The rates are for 10 Pa of the vapour in 100 Pa of N2, and are forward ones alone, so less is lost where the products rejoin. Surfaces, chains and routes of several steps aren't counted, and can be far faster. Against 5 measured rates of silanes' and aluminium alkyls' eliminations at high pressure, the rates were off by a mean factor of 18.1 in ωB97M-V, 19.8 in PBE0-D3(BJ) and 86.0 in r²SCAN-D4. As free-energy barriers, in ωB97M-V, 8 differences between them of over 0.2 eV (0.68 on average) were 29% off, and 100% had the right sign. So ωB97M-V missed our pass mark (tenfold, with differences under 50% off and 85% right in sign). No transition metal's rate was checked, nor the slowing at low pressure. These rates aren't in the simulation.", "RuCl4": {"fastest_at_400_°C": "RuCl4 → RuCl3 + Cl", "doubts": ["Some of these results are doubtful; see the notes after them."], "log10 of a ceiling on the calculated channels' forward rate per second at 200, 300 and 400 °C": {"ωB97M-V": [-10.2, -6.2, -3.5], "PBE0-D3(BJ)": [-10.6, -6.5, -3.8], "r²SCAN-D4": [-12.3, -7.9, -4.9], "ωB97M(2)": [-12.5, -8.1, -5.0], "CCSD(T)": [-9.8, -5.9, -3.2]}, "notes_on_the_results": {"doubts": ["The fastest channel, RuCl4 → RuCl3 + Cl, needs a change of spin, so its real rate may be lower by many powers of ten."]}}, "SiH3Cl": {"fastest_at_400_°C": "SiH3Cl → SiHCl + H2", "log10 of the calculated channels' forward rate per second at 200, 300 and 400 °C": {"ωB97M-V": [-16.1, -11.2, -7.7], "PBE0-D3(BJ)": [-14.9, -10.2, -6.9], "r²SCAN-D4": [-14.4, -9.8, -6.6], "ωB97M(2)": [-17.2, -12.1, -8.5], "CCSD(T)": [-16.5, -11.5, -8.0]}}}}, "simulated_growth": {"about": "Simulated every 25 °C. Growth is the metal's atoms a nm² in the last cycle, and counts from 0.15. It's unlimited, as in chemical vapour deposition, if it's over 30 or if a dose of the precursor by itself still deposits over a quarter as much after 200 to 1,900 s of it, on the shared steps, which lack any traps or routes that this cycle's add. That deposit may then still be changing, by tenfold or more. What one reactant deposits otherwise is named at about that share, and etching is a net loss of the metal. Such rates assume an endless supply of gas. Self-limited growth needn't be saturated, since the cycle may clear the residues that stop a reactant by itself. A window is where growth is self-limited, the metal's share of the deposit is within 9 at.% of the film's, the precursor doesn't go on depositing with its residues, and no foreign solid is named. One is named only if it's favoured at the end of every dose (in unlimited growth, of the precursor's), among the elements and the incomplete set of compounds, nearly all binary, that were calculated. The face also has to hold over one atom a nm² of each of its foreign elements, even if only in whole ligands, so a solid may be favoured within a window too. Of several, the one that gains most for each of its atoms is named, though another may be more stable. Where the cycles swing, and no solid passes that test in all of them, one that passes it in over half of them is named. All four functionals put every checked deposition from a halide, a carbonyl or RuO4 too far uphill, by about half of its enthalpy's mean size, so a lack of growth, or etching, may be false even where they agree.", "doubt": "Any metal from the precursor by itself grows at this compound face's rates, though it would soon cover the face, so such growth may be false. RuCl3 (which is assumed to be as volatile as RuI3) leaves as fast as its vapour pressure in the model allows at 400 to 600 °C in rev-vdW-DF2; 375 to 600 °C in r²SCAN+rVV10; 425 to 625 °C in optB88-vdW. That rate is an upper bound, and the pressure can be several powers of ten off, so any etching, onset or end of growth there is unsure. Each functional takes free RuCl4 at its own lowest spin, with 0 unpaired electrons in rev-vdW-DF2, but 4 in r²SCAN+rVV10. On the face they all began from rev-vdW-DF2's spin, so one that favours another may bind it too weakly, by up to several tenths of an eV. In rev-vdW-DF2 at 250 to 400 °C a dose converts or removes nearly all of the main solid in the one layer within reach, so with a deeper reach it might go on. Whether rev-vdW-DF2 has a window rests on which adsorbates are assumed to crowd each other.", "rev-vdW-DF2": {"outcomes": {"50 to 225 °C": "self-limited growth, off the film's composition", "250 to 350 °C": "self-limited growth, off the film's composition; a dose converts or removes nearly all of the main solid within reach, so the amounts may depend on that assumed depth", "375 to 450 °C": "unlimited growth, off the film's composition; a dose converts or removes nearly all of the main solid within reach, so the amounts may depend on that assumed depth", "475 to 650 °C": "unlimited growth, off the film's composition"}, "°C": [100, 150, 200, 250, 300, 350, 400], "Ru in a cycle": [2.1, 6.6, 7.7, 10, 11, 23, 44], "Si in a cycle": [3.1, 9.9, 12, 15, 16, 35, 66], "Ru from the precursor alone": [0, 0, 0.015, 0.05, 0.98, 4.9, 25]}, "r²SCAN+rVV10": {"outcomes": {"50 to 225 °C": "self-limited growth, off the film's composition", "250 to 400 °C": "self-limited growth, off the film's composition; a dose converts or removes nearly all of the main solid within reach, so the amounts may depend on that assumed depth", "425 to 525 °C": "unlimited growth, off the film's composition; a dose converts or removes nearly all of the main solid within reach, so the amounts may depend on that assumed depth", "550 to 650 °C": "unlimited growth, off the film's composition"}, "°C": [100, 150, 200, 250, 300, 350, 400], "Ru in a cycle": [1.4, 6.8, 7.7, 10, 10, 12, 25], "Si in a cycle": [2.0, 10, 12, 15, 15, 17, 38], "Ru from the precursor alone": [0, 0, 0, 0.03, 0.4, 2.0, 6.1]}, "optB88-vdW": {"outcomes": {"50 to 225 °C": "self-limited growth, off the film's composition", "250 to 350 °C": "self-limited growth, off the film's composition; a dose converts or removes nearly all of the main solid within reach, so the amounts may depend on that assumed depth", "375 to 450 °C": "unlimited growth, off the film's composition; a dose converts or removes nearly all of the main solid within reach, so the amounts may depend on that assumed depth", "475 to 650 °C": "unlimited growth, off the film's composition"}, "°C": [100, 150, 200, 250, 300, 350, 400], "Ru in a cycle": [4.2, 7.5, 7.6, 10, 13, 24, 38], "Si in a cycle": [6.3, 11, 11, 15, 20, 36, 58], "Ru from the precursor alone": [0, 0.014, 0.0058, 0.068, 1.1, 3.7, 17]}, "RPBE": {"outcomes": {"50 to 150 °C": "self-limited growth, off the film's composition", "175 to 425 °C": "self-limited growth, off the film's composition; a dose converts or removes nearly all of the main solid within reach, so the amounts may depend on that assumed depth", "450 to 500 °C": "unlimited growth, off the film's composition; a dose converts or removes nearly all of the main solid within reach, so the amounts may depend on that assumed depth", "525 to 650 °C": "unlimited growth, off the film's composition"}, "°C": [100, 150, 200, 250, 300, 350, 400], "Ru in a cycle": [3.3, 4.8, 3.7, 4.4, 5.4, 6.6, 7.8], "Si in a cycle": [5.0, 7.3, 5.5, 6.5, 8.1, 9.9, 12], "Ru from the precursor alone": [0, 0, 0, 0, 0, 0.012, 0.37]}, "rev-vdW-DF2, if every adsorbate crowds every other": {"50 °C": "self-limited growth, off the film's composition", "75 °C": "self-limited growth; a dose converts or removes nearly all of the main solid within reach, so the amounts may depend on that assumed depth", "100 °C": "self-limited growth, off the film's composition; a dose converts or removes nearly all of the main solid within reach, so the amounts may depend on that assumed depth", "125 to 275 °C": "self-limited growth, off the film's composition", "300 °C": "self-limited growth, off the film's composition; a dose converts or removes nearly all of the main solid within reach, so the amounts may depend on that assumed depth", "325 to 650 °C": "no growth of RuSi"}, "rev-vdW-DF2, if a metal atom can join or leave the film with one halogen, as at a kink": {"50 to 175 °C": "self-limited growth, off the film's composition", "200 to 225 °C": "self-limited growth, off the film's composition; a dose converts or removes nearly all of the main solid within reach, so the amounts may depend on that assumed depth", "250 to 350 °C": "unlimited growth, off the film's composition; a dose converts or removes nearly all of the main solid within reach, so the amounts may depend on that assumed depth", "375 to 650 °C": "unlimited growth, off the film's composition"}}, "one_simulated_cycle": {"about": "Cycle 4 of rev-vdW-DF2's simulation at 200 °C, on each nm². Only the largest amounts are given.", "doses": [{"dose": "RuCl4", "gases_given_off_less_taken_up": {"RuCl4(g)": -7.2, "SiCl2(g)": 5.5, "SiCl4(g)": 0.85, "[RuCl4]2(g)": -0.26}, "left_after_its_purge": {"SiCl3*": 3.2, "Cl*": 2.9, "RuCl2*": 1.8, "SiCl2*": 0.068}, "change_in_solids": {"RuSi(s)": 7.8, "Ru2Si3(s)": -0.98}}, {"dose": "SiH3Cl", "gases_given_off_less_taken_up": {"H2(g)": 59, "SiH3Cl(g)": -48, "SiCl2(g)": 15, "SiH2Cl2(g)": 12, "SiHCl3(g)": 4.0, "HCl(g)": 0.052}, "left_after_its_purge": {"Si*": 15}, "change_in_solids": {"RuSi(s)": -7.8, "Ru2Si3(s)": 4.8}}]}, "simulated_window_up_to_400_°C": {"rev-vdW-DF2": "none", "r²SCAN+rVV10": "none", "optB88-vdW": "none", "RPBE": "none", "agreement": "No functional has one.", "rev-vdW-DF2, if every adsorbate crowds every other": "75 °C", "rev-vdW-DF2, if a metal atom can join or leave the film with one halogen, as at a kink": "none", "self-limited growth, without the window's other conditions": {"rev-vdW-DF2": "50 to 350 °C", "r²SCAN+rVV10": "50 to 400 °C", "optB88-vdW": "50 to 350 °C", "RPBE": "50 to 400 °C"}}}